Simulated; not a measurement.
{"formula": "Rb3Mn2Cl7", "space_group": "I4/mmm", "property": "lattice thermal conductivity", "of": {"temperature_K": 600}, "method": {"name": "the phonons' Boltzmann equation with three-phonon, four-phonon and isotope scattering but none by spins, and wave-like tunnelling between branches, on forces from r²SCAN+U+rVV10", "program": "The DFT code, phono3py 4.13 and FourPhonon 1.3, with our own scripts for the force constants", "known_error": "In our tests near 300 K, some in PBEsol, crystals that were too anharmonic for this method or had imaginary modes came out at 0.3 to 4 times the measured value."}, "notes": ["An element's sites are numbered in the order in which the structure lists them.", "Wavevectors q are in the reciprocal axes of the conventional cell.", "The remaining notes are on the crystal's structure and ground state.", "In our tests on five chlorides and bromides, the gap in r²SCAN with a U was up to 1.5 eV too narrow.", "r²SCAN+U+rVV10 can choose the wrong magnetic order, or give one to a crystal that really has none."], "caution": "Some of these results are doubtful; see the notes after them.", "structure": {"cell": {"a": 5.03, "c": 26.048}, "sites": [["Rb", "2a", 0, 0, 0], ["Rb", "4e", 0, 0, 0.1815], ["Mn", "4e", 0, 0, 0.4015], ["Cl", "2b", 0, 0, 0.5], ["Cl", "4e", 0, 0, 0.3057], ["Cl", "8g", 0, 0.5, 0.0947]], "relaxed_in": "r²SCAN+U+rVV10 (U = 1.7 eV on Mn)", "starting_structure": "a calculated one from the Materials Project"}, "values": {"conductivity_W_per_m_K": null}, "ground_state": {"method": "r²SCAN+U+rVV10", "program": "dft", "energy_above_hull_meV_per_atom": 0, "magnetic_order": "antiferromagnetic"}, "notes_on_the_results": {"notes": ["The conductivity isn't settled, since in displacements as large as thermal motion's at 600 K the cubic forces are 34.3% of the harmonic ones, and we trust force constants of the lattice at rest only up to 30%. The fitted force constants give no imaginary phonon.", "Its phonons' widths are on average 28.2% of their frequencies, counting none as over 100%, where we trust this perturbation theory only up to 8%. Without four-phonon scattering, whose calculated rates are unsure once they are so high, the mean width would be 14.5%. The solution itself came to 0.48 W/(m K), as a mean over directions. That and the figures below may be far off, and count as no values. In our tests, crystals that were too anharmonic mostly came out at 0.4 to 0.9 times their measured conductivities, but CuI at 4 times. The force constants were fitted to the forces in 40 randomly displaced supercells, with Born charges found by perturbation theory with PBEsol+U, on the crystal as relaxed in that, with a U of 3.9 eV on Mn.", "By direction, the solution came to 0.52 W/(m K) in the plane of a and b, and 0.40 along c.", "The forces are those of the antiferromagnetic state that was calculated, at 0 K. Its spins then have less symmetry than the crystal, so the fit averages the force constants over their domains, and misses the harmonic forces by 0.7%. Heat that the spins carry is left out, and so is their scattering of phonons. That scattering would lower the lattice's part, above all where the spins are disordered. In our test at 300 K, MnF₂, MnO and MnTe, and NiO and Fe₂O₃ with a U, came out at 0.7 to 1.4 times their measured conductivities, but Cr₂O₃ at 3.4 times.", "The heat capacity is 1.49 MJ/(m³ K). In displacements as large as classical thermal motion's, the cubic forces are 34% of the harmonic ones. The strongest bonds set that figure, which says little of a loosely held atom. Over all the modes, most of which carry little heat, the phonons' widths are on average 28.2% of their frequencies, and would be 14.5% without four-phonon scattering. Four-phonon collisions make 29% of the scattering of those that carry the heat.", "Half of the heat is carried by phonons below 47 cm⁻¹, and nine tenths below 197, in a spectrum that reaches 298. Half is carried by free paths of over 1.2 nm, in modes that hold 2.1% of the heat capacity. Half is carried by phonons that are faster than 1.9 km/s, and half by those that live longer than 0.63 ps. These medians follow whichever modes still carry the heat, so more scattering can raise them.", "By frequency, in steps of 25 cm⁻¹ from zero, the shares of the heat are 28, 24, 4, 5, 5, 9, 10, 5, 3 and 4%, with 2% above 250. By branch, counted from the lowest at each wavevector, the first 6 carry 17, 17, 13, 3, 2 and 0%, and the other 30 together 47%.", "These are the 8 modes with the largest shares of the heat on this mesh of 726 wavevectors, each with its number of equivalent wavevectors, its frequency, speed and lifetime, and their joint share: branch 3 at q = (1/11, 0, 1/3), ×8, 27 cm⁻¹, 3.4 km/s, 3.0 ps, 3.3%; branch 3 at q = (0, 0, 1/3), ×2, 18 cm⁻¹, 4.1 km/s, 8.8 ps, 2.8%; branch 1 at q = (0, 0, 1/3), ×2, 7 cm⁻¹, 1.5 km/s, 62 ps, 2.7%; branch 2 at q = (0, 0, 1/3), ×2, 7 cm⁻¹, 1.5 km/s, 62 ps, 2.7%; branch 3 at q = (1/11, 0, 0), ×4, 24 cm⁻¹, 3.7 km/s, 3.0 ps, 2.7%; branch 2 at q = (1/11, 0, 1/3), ×8, 17 cm⁻¹, 2.4 km/s, 4.5 ps, 2.5%; branch 1 at q = (1/11, 0, 0), ×4, 10 cm⁻¹, 1.9 km/s, 10 ps, 2.2%; branch 1 at q = (1/11, 0, 1/3), ×8, 15 cm⁻¹, 2.0 km/s, 4.0 ps, 1.6%. The modes nearest Γ also stand for the longer waves that the mesh misses, so their shares, and those of the lowest frequencies, depend on the mesh. The four-phonon rates are sampled at random, so the lifetime and share of a mode that is scattered mostly that way can be far off.", "It would be 25% higher without four-phonon scattering, the same with one isotope of each element, and 1% lower by relaxation times, which treat every collision as resisting the flow. Tunnelling between modes gives 52% of it, or 0.25 W/(m K), which is left out of the shares of the heat above. Our own correction for the longest sound waves, which phono3py's mesh samples poorly, gives 4% of the conductivity. In grains of 100 nm, whose walls scatter every phonon, it is 0.46 W/(m K), or 96% as much. That includes 0.25 W/(m K) of tunnelling, which was calculated again with the walls' scattering added to the modes' widths. Of the heat in those grains, tunnelling aside, half is carried below 58 cm⁻¹ and nine tenths below 204, and the lowest three branches carry 44%. With tunnelling, the conductivity within such a grain is 0.51 W/(m K) along a, 0.51 along b and 0.37 along c. Tunnelling isn't calculated again for the mean values without four-phonon scattering and with one isotope of each element, but is held at 0.25 W/(m K).", "By the fitted force constants, the lowest optical mode at Γ is 36 cm⁻¹, moving the atoms mostly perpendicular to c, with 57% of its kinetic energy on Rb (57% on Rb2), 30% on Cl (20% on Cl3 and 11% on Cl2) and 13% on Mn; and the lowest mode of the waves that double the cell, at the zone-boundary point q = (0, 0, 1), is 15 cm⁻¹, moving the atoms mostly perpendicular to c, with 41% of its kinetic energy on Rb (24% on Rb2 and 17% on Rb1), 41% on Cl (24% on Cl3 and 10% on Cl2) and 18% on Mn. Under 40 cm⁻¹ the fit can be off by tens of cm⁻¹, and can hide a weak instability. A mode can be low because its atoms are heavy, so these shares needn't show which atom is held most loosely.", "At 600 K its phonons are strongly damped. Heat then also shifts their frequencies, which is left out, and can change the value by a third or more.", "A separate calculation of its harmonic spectrum, by frozen waves, found no imaginary mode at its own wavevectors.", "The remaining notes are on the crystal's structure and ground state.", "Learned potentials relaxed some other structures of this formula and put them higher, and DFT didn't calculate them, so one may still be lower."]}, "run_times": {"this_property": ["Drawing of randomly displaced supercells: 2 s on 4 vCPUs (AMD EPYC).", "r²SCAN+U+rVV10 single point, 44 runs (spin-polarised): from 18 s (72 atoms, 2 k-points) to 2.1 min (120 atoms, 6 k-points) on 16 vCPUs (AMD EPYC), summing to 27 min.", "PBEsol+U single point (24 atoms, 24 k-points, spin-polarised): 19 s on 4 vCPUs (AMD EPYC).", "PBEsol+U single point (24 atoms, 64 k-points, spin-polarised): 13 s on 16 vCPUs (AMD EPYC).", "PBEsol+U relaxation (24 atoms, 24 k-points, spin-polarised, 4 steps): 15 s on 16 vCPUs (AMD EPYC).", "PBEsol+U single point with band energies, 2 runs (24 atoms, 64 k-points, spin-polarised): 22 s (bands at 28 k-points) and 30 s (bands at 40 k-points) on 16 vCPUs (AMD EPYC).", "PBEsol+U DFPT permittivity and Born charges with their ground state (24 atoms, 24 k-points, 48-point k-mesh for the field's response in a reduced basis, spin-polarised): 5.2 min on 16 vCPUs (AMD EPYC).", "phono3py and FourPhonon, phonon Boltzmann transport with three-phonon scattering and randomly sampled four-phonon processes, after a fit of force constants to given forces (12 atoms, 726 three-phonon q-points): 4.0 min on 16 vCPUs (Intel Xeon).", "Together these used 9.9 vCPU-hours."]}}